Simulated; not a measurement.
{"formula": "TiSn(PO4)2", "space_group": "P2_1/m", "property": "effective masses", "method": {"name": "r²SCAN+rVV10 without spin–orbit coupling or phonons, as the bare bands' conductivity masses, averaged over each edge's carriers at 300 K", "program": "The DFT code and BoltzTraP2 26.3.1"}, "notes": ["A carrier's mass is the harmonic mean over directions.", "The distance to the next band is the least at one k-point, among the states within 0.1 eV of the edge.", "Coordinates of k are in the reciprocal axes of the conventional cell.", "The remaining notes are on the crystal's structure and ground state.", "The gap in r²SCAN+rVV10 is typically 20 to 30% too narrow, by our tests."], "caution": "Some of these results are doubtful; see the notes after them.", "values": {"electron_mass_mₑ": 9.2, "electron_masses_by_direction_mₑ": {"along b": 6.1, "at 4° from a": 7.4, "at 4° from the normal to the ab plane": 35}, "electron_density_of_states_mass_mₑ": 10, "effective_density_of_conduction_states_at_300_K_per_cm3": 7.9e+20, "conduction_bottom_at": "zone-boundary point k = (0.5, 0, −0.5)", "distance_to_the_next_conduction_band_eV": 0.0, "hole_mass_mₑ": 4.1, "hole_masses_by_direction_mₑ": {"along b": 2.7, "at 2° from a": 3.2, "at 2° from the normal to the ab plane": 22}, "hole_density_of_states_mass_mₑ": 6.3, "effective_density_of_valence_states_at_300_K_per_cm3": 4e+20, "valence_top_at": "near k = (0.48, 0.47, −0.04)", "distance_to_the_next_valence_band_eV": 0.0}, "structure": {"cell": {"a": 4.938, "b": 6.234, "c": 10.35, "beta": 99.55}, "sites": [["Ti", "2e", 0.1577, 0.25, 0.2037], ["Sn", "2e", 0.2803, 0.25, 0.6764], ["P", "2e", 0.7972, 0.25, 0.38], ["P", "2e", 0.8794, 0.25, 0.8985], ["O", "2e", 0.1673, 0.25, 0.8654], ["O", "2e", 0.4865, 0.25, 0.331], ["O", "2e", 0.8607, 0.25, 0.5253], ["O", "2e", 0.901, 0.25, 0.05], ["O", "4f", 0.0642, 0.5674, 0.6899], ["O", "4f", 0.281, 0.5451, 0.1549]], "relaxed_in": "r²SCAN+rVV10", "starting_structure": "a calculated one from the Materials Project"}, "ground_state": {"method": "r²SCAN+rVV10", "program": "dft", "energy_above_hull_meV_per_atom": 68, "magnetic_order": "none"}, "notes_on_the_results": {"notes": ["The remaining notes are on the crystal's structure and ground state.", "The crystal's relaxation moved far from the starting structure.", "The crystal's strongest bonds, judged by their lengths, formed layers before its relaxation, and now form a three-dimensional network."], "on_the_method": {"known_error": "We have no test on bands as narrow as its electrons' and holes', whose masses depend strongly on the functional, and whose real carriers often hop as small polarons."}}, "run_times": {"this_property": ["r²SCAN+rVV10 single point with band energies, 5 runs (24 atoms, 30 k-points): from 10 s (bands at 63 k-points) to 26 s (bands at 320 k-points) on 16 vCPUs (AMD EPYC), summing to 94 s.", "r²SCAN+rVV10 single point with band energies (24 atoms, 30 k-points, bands at 2 k-points): 9 s on 4 vCPUs (AMD EPYC).", "BoltzTraP2, band interpolation and Boltzmann transport (24 atoms, 8 bands, 363 irreducible k-points): 8 s on 4 vCPUs (AMD EPYC).", "Together these used 26 vCPU-minutes."]}}